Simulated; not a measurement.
{"material": "amorphous Si₇₅Zr₂₅ oxynitride with 56% N", "nominal_atomic_percent": {"N": 34.15, "O": 26.83, "Si": 29.27, "Zr": 9.76}, "how_its_cells_were_made": "The learned potential PET-MAD-S 1.6 cooled 6 melts of about 100 atoms (starting temperature 3700 to 4300 K) at 81 to 96 K/ps, with its pressure corrected to DFT's, to 45% of their starting temperature, and then to 300 K in a few ps. VASP, in r²SCAN+rVV10 without spin, then relaxed each glass's atoms and volume at 0 K. Springs kept the hot anions from pairing. So fast a quench leaves more disorder than a real glass has, and the composition may really crystallise or unmix.", "cell": "Number 3 of 6. One cell's values scatter about the glass's.", "atoms_in_the_cell": {"N": 34, "O": 27, "Si": 30, "Zr": 9}, "structure": {"method": "A learned potential's quench, last relaxed in r²SCAN+rVV10 by our DFT code.", "cubic_cell_side_angstrom": 10.904, "positions_angstrom": {"N": [[8.47, 1.24, 6.4], [0.07, 4.29, 10.37], [4.59, 0.15, 3.01], [5.78, 0.95, 7.45], [10.18, 3.77, 1.98], [0.35, 10.1, 0.0], [2.85, 0.78, 7.64], [9.91, 7.59, 4.86], [1.58, 2.57, 0.72], [6.79, 10.41, 4.93], [2.18, 5.01, 5.64], [3.67, 2.34, 9.72], [2.62, 7.42, 6.77], [4.81, 6.57, 5.92], [10.36, 4.34, 4.91], [6.8, 6.6, 9.69], [0.06, 1.07, 6.63], [1.33, 9.48, 7.83], [3.66, 2.36, 1.9], [2.83, 9.01, 1.24], [9.53, 10.9, 8.84], [9.14, 5.41, 8.67], [1.4, 2.75, 3.53], [4.26, 9.29, 7.29], [4.33, 8.84, 4.45], [9.74, 1.7, 0.18], [9.72, 8.21, 8.15], [2.46, 5.31, 2.09], [8.03, 6.66, 6.41], [9.31, 2.71, 8.69], [8.06, 4.03, 10.86], [4.95, 4.96, 2.88], [6.83, 4.51, 5.08], [7.62, 9.63, 7.16]], "O": [[6.72, 4.2, 8.53], [7.05, 8.15, 1.14], [1.76, 0.28, 2.11], [0.89, 1.32, 9.31], [9.78, 10.08, 5.11], [4.3, 6.85, 0.77], [5.19, 8.81, 10.38], [9.57, 8.51, 2.25], [0.67, 7.08, 10.77], [4.26, 4.7, 7.51], [7.77, 9.17, 9.87], [2.83, 0.01, 10.38], [6.27, 2.53, 2.97], [8.81, 6.21, 1.22], [9.89, 1.73, 4.02], [10.78, 6.29, 2.84], [1.72, 10.21, 5.42], [7.79, 4.55, 2.81], [2.81, 8.14, 9.57], [0.45, 4.02, 7.57], [1.13, 8.48, 3.73], [7.7, 7.25, 3.53], [4.11, 4.4, 0.23], [4.26, 0.31, 5.47], [4.21, 2.68, 4.39], [6.96, 1.8, 9.94], [10.86, 6.32, 6.8]], "Si": [[10.6, 7.8, 3.32], [9.79, 0.8, 5.35], [8.42, 2.46, 10.18], [10.3, 4.13, 8.82], [7.09, 0.22, 6.5], [1.46, 0.1, 6.85], [3.29, 3.0, 0.34], [0.55, 4.84, 6.15], [9.34, 6.65, 7.55], [6.29, 4.11, 3.49], [7.65, 5.21, 9.57], [10.55, 0.52, 10.12], [10.66, 3.16, 3.67], [9.6, 1.35, 7.71], [3.82, 8.21, 0.09], [1.91, 10.3, 0.66], [6.68, 8.08, 10.43], [8.24, 7.55, 2.01], [2.03, 1.93, 2.23], [4.78, 1.84, 3.08], [4.17, 8.11, 5.96], [4.33, 0.13, 7.05], [5.21, 10.37, 4.42], [8.68, 4.58, 1.44], [3.41, 5.75, 6.59], [10.85, 2.98, 0.51], [2.53, 1.18, 9.27], [8.57, 9.48, 8.51], [2.85, 8.64, 8.0], [4.06, 5.44, 1.53]], "Zr": [[3.03, 4.19, 3.85], [0.71, 5.6, 1.14], [2.88, 9.64, 3.28], [8.14, 8.74, 5.33], [8.66, 5.65, 4.61], [0.37, 8.53, 9.56], [0.62, 8.41, 5.91], [5.54, 2.54, 8.77], [6.28, 5.43, 6.77]]}}, "density": {"method": "The volume that VASP's r²SCAN+rVV10 gave after the learned potential's quench.", "known_error": "It was 4% from the measured density (root mean square) in 45 oxide glasses and dense films.", "g_per_cm3": 3.29}, "thermal_conductivity": {"method": "Calculated by the harmonic theory of Allen and Feldman, in r²SCAN+rVV10 without spin, by our plane-wave PAW DFT code. That relaxed the cell's atoms again at its volume, to 0.003 eV/Å, and found its force constants by perturbation theory, at 500 eV and Γ. They were interpolated to 4×4×4 wavevectors, with the long-ranged forces of the Born charges. A mode's diffusivity sums its couplings to the others by the heat flux, and we gave that sum's delta function a Gaussian's standard deviation of 1.6 meV, which is four spacings of the lower half of the modes. The modes have Bose–Einstein statistics, and the structure is frozen at every temperature. Anharmonicity, the long free paths of sound waves, any electrons' heat and a film's interfaces are left out.", "known_error": "It usually reads low, and it failed its check on films. For about 55 bulk oxide glasses at room temperature, it gave a median 0.8 of the measured value, and 0.65 to 1.1 for eight in ten. About a quarter of those were measured as diffusivities, which we multiplied by our own heat capacities. For 19 oxide and nitride films the median was 0.8 too, but that range was 0.5 to 1.6, and it predicted the changes between one laboratory's films no better than assuming none. In–Zn and In–Ga–Zn oxides read 0.45 to 0.75, and no oxide of Hf or Zr could be checked. Other temperatures are nearly unchecked, and the cold values can be much lower still, as Si₃N₄'s was at 100 K.", "at_300_k_w_per_m_k": 0.834, "along_x_y_and_z_at_300_k_w_per_m_k": [0.868, 0.79, 0.844], "by_temperature_w_per_m_k": {"100 K": 0.351, "150 K": 0.522, "200 K": 0.655, "250 K": 0.756, "300 K": 0.834, "400 K": 0.942, "500 K": 1.01, "600 K": 1.05}}, "dielectric_response": {"method": "Perturbation theory in r²SCAN+rVV10 by our DFT code, on a shifted 2×2×2 mesh, with the ions' part from the harmonic modes at Γ. One soft mode can dominate that part in a cell.", "known_error": "These weren't themselves checked against measurements. In 356 oxide cells both constants were a median 2% above those of a method in VASP, whose static constant erred by about 25% against measured oxides. That one was 1.6 to 1.8 times too high for five of nine films with much La or Zr, and only 0.4 to 0.6 of the four highest measured constants, those of Nb₂O₅, SrTa₂O₆, LaLuO₃ and a bismuth borate.", "electronic_dielectric_constant": 3.73, "static_dielectric_constant": 9.04, "mean_born_charges_e": {"N": -2.41, "O": -2.04, "Si": 3.23, "Zr": 4.48}}, "run_times": ["r²SCAN+rVV10 relaxation, perturbation theory with a field and Allen–Feldman sums in our DFT code (100 atoms): 415 s on 16 vCPUs (AMD EPYC)."]}